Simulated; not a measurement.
{"formula": "Rh5AgIn4", "space_group": "P4/mmm", "property": "Bader charges", "method": {"name": "r²SCAN, with Bader's analysis of the density", "program": "our DFT code", "known_error": "In our tests on over 100 crystals, our DFT code's and VASP's mean charges of an element differed by 0.01 e in the median, and by about 0.3 e at most, in perchlorates, where our DFT code's match a calculation with all the electrons."}, "notes": ["Sites are numbered by element in the order of the structure's list, and are given only where an element's atoms differ by 0.05 e or more.", "A Bader charge is not an oxidation state: in a salt it's usually smaller, and in an alloy it also counts how the atoms share the space.", "Our own script averages the atoms' charges, and gives any maximum of the density on a bond between two like atoms of a non-metal or metalloid to those atoms.", "Electrons between the atoms, as in an electride, count as an atom's unless the density has a maximum there."], "structure": {"cell": {"a": 3.201, "c": 15.885}, "sites": [["Rh", "1a", 0, 0, 0], ["Rh", "2g", 0, 0, 0.1996], ["Rh", "2g", 0, 0, 0.3969], ["Ag", "1d", 0.5, 0.5, 0.5], ["In", "2h", 0.5, 0.5, 0.1015], ["In", "2h", 0.5, 0.5, 0.3054]], "relaxed_in": "r²SCAN", "starting_structure": "a calculated one from the Alexandria database"}, "values": {"mean_charges_e": {"Rh": -0.57, "Ag": 0.02, "In": 0.71}, "charges_of_unlike_sites_e": {"Rh1": -0.68, "Rh2": -0.66, "Rh3": -0.42}, "mean_basin_volumes_Å3": {"Rh": 17.6, "Ag": 15.9, "In": 14.7}}, "ground_state": {"method": "r²SCAN", "program": "our DFT code", "energy_above_hull_meV_per_atom": 40, "magnetic_order": "none"}, "run_times": {"this_property": ["Our DFT code, r²SCAN single point with Bader charges (10 atoms, 512 k-points): 25 s on 4 vCPUs (AMD EPYC)."]}}